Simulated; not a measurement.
{"formula": "Mn5Si3", "space_group": "P6_3/mcm", "property": "electron–phonon coupling and superconductivity", "method": {"name": "An attempt at harmonic phonons and their coupling to the electrons by linear response in r²SCAN, without spin–orbit coupling, and then at the isotropic Eliashberg equations, with an assumed μ* of 0.13, the conventional value (arXiv:cond-mat/9604124), which we take at the phonons' root mean square energy", "program": "dft", "known_error": "In our tests on 39 superconductors it gave 0.3 to 5.5 times the measured transition temperature, and typically 1.3 times, on 20 its λ was typically 1.5 times the value inferred from experiment, and a few metals that hardly superconduct, or don't, got transitions of up to 12 K."}, "notes": ["The remaining notes are on the crystal's structure and ground state.", "r²SCAN can give a metal moments that are too large, or that the real one lacks, and can choose the wrong order.", "r²SCAN's large moments on Mn made several metals' volumes over 5% too large in our tests."], "caution": "Some of these results are doubtful; see the notes after them.", "values": {"electron_phonon_coupling_lambda": null, "superconducting_temperature_K": null}, "structure": {"cell": {"a": 6.961, "c": 4.822}, "sites": [["Mn", "4d", "1/3", "2/3", 0], ["Mn", "6g", 0.2429, 0, 0.25], ["Si", "6g", 0.5999, 0, 0.25]], "relaxed_in": "r²SCAN", "starting_structure": "a measured one from the Crystallography Open Database"}, "ground_state": {"method": "r²SCAN", "program": "dft", "energy_above_hull_meV_per_atom": 0, "magnetic_order": "ferromagnetic"}, "notes_on_the_results": {"notes": ["No value is given. The ground state has moments, which a run in PBEsol didn't keep, and this calculation is of the crystal without them.", "The run's numbers follow all the same. They may be far off.", "The DFT code relaxed the crystal again in r²SCAN, where its volume is 13.6% smaller and its cell's proportions change by 2%. Linear response gave its harmonic phonons and their coupling to the electrons, on a mesh that stands for a supercell 13 Å wide. The electrons' smearing of 0.4 eV, with which the phonons were calculated, can hide a weak charge-density wave. For the sums over the Fermi surface, the phonons and their coupling were interpolated onto a much denser mesh.", "Coupling: λ = 0.21, with 0.71 states per eV per atom at r²SCAN's Fermi level. The phonons that couple have a logarithmic mean of 32.0 meV and a root mean square of 35.0 meV, so λ⟨ω²⟩ = 263 meV². That product goes inversely as the mass of the atoms that move, so it weighs light atoms most, and compares the strength of scattering only between crystals of like masses. The highest phonon is 65.5 meV.", "Phonons under 31.1 meV give half of λ. By wavevector, the 44% of the zone that couples most strongly gives half. The three lowest of the 48 branches give 7%. By the atoms that move, Mn gives 0.16 and Si gives 0.06.", "Transition: the isotropic Eliashberg equations give none down to 0.1 K with an assumed repulsion of μ* = 0.13, or even 0.10.", "The coupling makes the electrons 1 + λ = 1.21 times as heavy, and with that their heat capacity over the temperature is γ = 16.32 mJ/(mol K²) per formula unit. The bands alone give a plasma energy of E = 2.9 eV and a Fermi speed of v = 0.23 × 10⁶ m/s, in the mean over directions. With no isotropic transition, no gap, penetration depth or coherence length is given.", "With an eighth of the points on the mesh for the Fermi surface, λ comes out 7% higher. That is usually mostly the coarser mesh's own error, and no error bar. The full mesh's density of states is within 3% of the converged one. The phonons' own mesh wasn't refined. At q = (0, 0, 0.5) and q = (0.5, 0, 0.5) in the reciprocal axes of the cell that is given, where a distortion would double the primitive cell, the phonons are merely interpolated, so an instability there could be missed."]}, "run_times": {"this_property": ["r²SCAN single point, 2 runs (16 atoms): 10 s (80 k-points) and 21 s (704 k-points) on 4 vCPUs (AMD EPYC).", "r²SCAN relaxation, 2 runs (16 atoms): 9 s (288 k-points, 2 steps) and 14 s (216 k-points, 6 steps) on 16 vCPUs (AMD EPYC).", "r²SCAN DFPT electron–phonon coupling with its ground state, Boltzmann resistivity and Eliashberg equations (16 atoms, 96 k-points, 12-point q-mesh, 2,592-point fine k- and q-mesh): 4.9 h on 60 vCPUs (Intel Xeon).", "Together these used 292 vCPU-hours."]}}